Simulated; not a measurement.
{"formula": "CsYb2F7", "space_group": "Cmmm", "property": "band gap", "method": {"name": "HSE06, without phonons or spin–orbit coupling", "program": "dft", "known_error": "We have no test on such magnets, and in our tests on 44 magnetic insulators of 3d metals HSE06 missed the measured gap by 0.7 eV on average."}, "notes": ["The least direct gap is taken within one spin.", "HSE06's band edges were sought on its k-mesh, at points where the ground state's bands lie at or near their edges, and where its own levels pointed to a narrower gap. So a place that symmetry doesn't fix is usually taken from those bands, and is only rough.", "HSE06 with spin–orbit coupling isn't set up here for magnets.", "Spin–orbit coupling, which is left out, splits a partly filled f shell, and may change this gap markedly.", "Coordinates of k are in the reciprocal axes of the conventional cell.", "The remaining notes are on the crystal's structure and ground state.", "r²SCAN binds trivalent Yb too weakly, by about 0.6 eV for each Yb atom beyond its usual error, and divalent YbCl₂ by 0.4, in our tests against measurement. It also puts Yb's filled 4f levels too high, which narrows the gap of a compound of divalent Yb or closes it.", "r²SCAN can choose the wrong magnetic order, or give one to a crystal that really has none."], "caution": "The crystal's structure or ground state is in some doubt; see the notes after the results.", "values": {"band_gap_eV": 6.47, "gap_type": "indirect", "valence_top_at": "near k = (0, 0.67, 0)", "conduction_bottom_at": "zone-boundary point k = (0.5, 0.5, 0.5)", "least_direct_gap_eV": 6.5, "least_direct_gap_at": "zone-boundary point k = (0.5, 0.5, 0.5)", "band_gap_with_spin_orbit_eV": null}, "structure": {"cell": {"a": 6.889, "b": 11.46, "c": 4.323}, "sites": [["Cs", "2a", 0, 0, 0], ["Yb", "4j", 0, 0.3093, 0.5], ["F", "2c", 0.5, 0, 0.5], ["F", "4i", 0, 0.3022, 0], ["F", "8q", 0.1886, 0.1496, 0.5]], "relaxed_in": "r²SCAN", "starting_structure": "a guess, made by putting other elements into another crystal's structure, and relaxing or resizing it with learned potentials"}, "ground_state": {"method": "r²SCAN", "program": "dft", "energy_above_hull_meV_per_atom": null, "band_gap_eV": 1.0, "magnetic_order": "ferromagnetic", "kind_of_order_is_decided_in_this_method": false}, "notes_on_the_results": {"notes": ["Both edges belong to the minority spin.", "The ground state has less symmetry than the structure that is given, so an edge may lie at only some of the k-points that this structure makes equivalent.", "The remaining notes are on the crystal's structure and ground state.", "The magnetic order is undecided, since the lowest states are too close to rank with confidence.", "The f electrons can settle in several states here, and a plain start needn't reach the lowest. So after a first relaxation and search of the magnetic orders, the DFT code searched for it, on coarse settings and with no symmetry imposed. The r²SCAN structure and order were then found again, starting from that search's orbitals, which may have less symmetry than the structure that is given. A lower state may still exist, as in a larger cell. The crystal isn't compared with competing phases, since their orbitals weren't searched in that way. The ground state wasn't run with spin–orbit coupling, since such a run can't be started from chosen orbitals here."]}, "run_times": {"this_property": ["HSE06 single point with band energies, 3 runs (10 atoms, 45 k-points, bands at 6 k-points, spin-polarised): 2.9 to 15 min each on 16 vCPUs (Intel Xeon), summing to 27 min.", "PBEsol+U single point, 2 runs (10 atoms, 24 k-points, spin-polarised): 21 to 43 s each on 4 vCPUs (Intel Xeon).", "PBEsol+U single point (10 atoms, 24 k-points, spin-polarised): 6 s on 16 vCPUs (Intel Xeon).", "PBEsol+U search for the lowest filling of the orbitals (10 atoms, 24 k-points, spin-polarised, light settings): 2.2 min on 4 vCPUs (Intel Xeon).", "Together these used 7.3 vCPU-hours."]}}